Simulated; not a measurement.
{"material": "amorphous Ca₀.₇Be₀.₃O₁ on GaN", "family": "amorphous insulators on GaN and silicon carbide", "design": {"channel": "GaN", "host": "Ca", "guest": "Be", "share": 0.3, "nitrogen": 0}, "what": "one cell of amorphous Ca₀.₇Be₀.₃O₁", "formula": "Be18Ca42O60", "method": "Quenched from the melt with the learned potential PET-MAD, which also gave the vibrations, and relaxed with its cell in r²SCAN (our DFT code). The gap with vibrations is from one snapshot, so its difference from the gap at rest is noisy. A gap is at Γ. It passes over one filled level for every 20 anions, and up to as many empty ones that are spread over fewer than ten atoms. The optical permittivity is from r²SCAN in VASP.", "check_against_measurements": {"summary": "Barriers for holes were compared with 18 photoemission values from three groups, mostly of simple oxides on GaN. A change of insulator within one group's values was 0.63 eV off, against 1.03 eV for predicting no change, but among the metal oxides alone it was hardly better than predicting no change. Barriers for electrons failed the same check (1.6 eV off, no better than no change), and oxynitrides, the interface's own dipole and the other properties are unchecked.", "properties": {"barrier for holes": {"bar": "missed, with an error in a change of 0.63 eV, where 0.5 was allowed and predicting no change gives 1.03", "least_change_taken_as_resolved": "0.65 eV"}}, "failed": {"barrier for electrons": "an error in a change of 1.63 eV, against a bar of 0.50 and 1.60 for predicting no change"}}, "known_limit": "Against 12 measured cases on GaN and SiC, ten of this method's conduction edges were within about 0.8 eV, as often high as low. MgO's was about 3 eV too low, and that of an oxide of Al and Ti 1.5 eV too high. So a change in the barrier for electrons between insulators was no better than predicting none.", "caveats": ["By our own rule, a cell is partly crystallised if its cations' strongest Bragg peak is over half a perfect crystal's. Glassy ones have 0.15 to 0.4 of it, and some lie between.", "The hybrid's gaps of these glasses can miss those of real films by about 2 eV either way. Silica's is 9.9 eV against a measured 8.9 (Afanas'ev and Stesmans, 2000), and MgO's barriers on GaN are 2.3 eV for holes and 0.1 for electrons, against a measured 1.2 and 2.8 (Supardan and colleagues, 2019)."], "quench_ps": 14.4, "partly_crystallised": false, "density_g_cm3": 2.81, "optical_permittivity_zz": 3.093, "gap_ev": {"r2scan": 3.319, "hse06": 4.299, "dielectric_dependent_pbe0": 5.659, "dielectric_dependent_pbe0_with_vibrations": 5.396}, "cations": {"Be": {"anions_around": 3.389, "median_bond_angstrom": 1.585}, "Ca": {"anions_around": 5.619, "median_bond_angstrom": 2.354}}, "largest_force_left_ev_angstrom": 0.049, "structure_from_learned_potential": {"lattice_angstrom": [[11.889, 0.0, 0.0], [0.0, 11.889, 0.0], [0.0, 0.0, 11.889]], "sites_fractional": [["O", 0.847, 0.838, 0.6397], ["Ca", 0.1471, 0.507, 0.6833], ["O", 0.9636, 0.469, 0.6251], ["O", 0.8575, 0.4606, 0.3412], ["Be", 0.7757, 0.4794, 0.4407], ["O", 0.1355, 0.9654, 0.6028], ["Ca", 0.3986, 0.3783, 0.6226], ["O", 0.8111, 0.7842, 0.9424], ["Be", 0.1881, 0.6828, 0.4915], ["O", 0.9329, 0.7339, 0.4198], ["O", 0.2765, 0.6251, 0.0865], ["O", 0.3318, 0.9516, 0.2868], ["Ca", 0.987, 0.9271, 0.2582], ["O", 0.8983, 0.28, 0.0528], ["Be", 0.6204, 0.1952, 0.051], ["O", 0.5001, 0.228, 0.966], ["Be", 0.3006, 0.6295, 0.8146], ["Be", 0.0454, 0.751, 0.1072], ["Be", 0.7547, 0.766, 0.0585], ["Be", 0.913, 0.4801, 0.7565], ["Ca", 0.9839, 0.7438, 0.8283], ["Ca", 0.7635, 0.104, 0.4373], ["Ca", 0.8748, 0.2917, 0.618], ["Ca", 0.5416, 0.4032, 0.0359], ["Ca", 0.2769, 0.0802, 0.6657], ["Be", 0.5861, 0.9399, 0.4035], ["Ca", 0.5017, 0.9365, 0.1931], ["O", 0.7527, 0.6483, 0.1184], ["Be", 0.3472, 0.0723, 0.3356], ["O", 0.3769, 0.9151, 0.6835], ["O", 0.8795, 0.0449, 0.0893], ["Ca", 0.4583, 0.9042, 0.8499], ["O", 0.6161, 0.9395, 0.5311], ["O", 0.5936, 0.4194, 0.8003], ["Ca", 0.7455, 0.7979, 0.4598], ["O", 0.6757, 0.1871, 0.6092], ["Ca", 0.5785, 0.7045, 0.1792], ["Be", 0.7142, 0.4136, 0.8466], ["O", 0.0068, 0.7162, 0.2203], ["O", 0.6764, 0.8561, 0.1101], ["Ca", 0.2461, 0.2993, 0.1442], ["O", 0.8177, 0.1892, 0.2892], ["Ca", 0.7452, 0.004, 0.6618], ["Ca", 0.5057, 0.5835, 0.8338], ["O", 0.7277, 0.1931, 0.9652], ["O", 0.4785, 0.5831, 0.0435], ["O", 0.575, 0.059, 0.3476], ["O", 0.9071, 0.0874, 0.568], ["O", 0.0465, 0.0789, 0.3743], ["O", 0.3759, 0.718, 0.8891], ["O", 0.8432, 0.6084, 0.7669], ["Be", 0.3703, 0.5377, 0.113], ["Ca", 0.9219, 0.6515, 0.5836], ["O", 0.583, 0.6778, 0.6942], ["Ca", 0.2467, 0.9222, 0.4568], ["O", 0.5751, 0.8248, 0.3439], ["O", 0.0054, 0.4673, 0.8543], ["Ca", 0.2682, 0.483, 0.3472], ["O", 0.1473, 0.6233, 0.3785], ["Ca", 0.7319, 0.9745, 0.9664], ["Ca", 0.2053, 0.7879, 0.9566], ["Ca", 0.5025, 0.1096, 0.5504], ["Ca", 0.0291, 0.4374, 0.4315], ["O", 0.9254, 0.1173, 0.8842], ["Ca", 0.9986, 0.1994, 0.2213], ["Ca", 0.0517, 0.2764, 0.9128], ["Be", 0.7908, 0.3073, 0.9867], ["O", 0.5803, 0.0688, 0.0767], ["O", 0.1605, 0.1697, 0.7864], ["O", 0.245, 0.4043, 0.5183], ["O", 0.1145, 0.8402, 0.3647], ["O", 0.5221, 0.2973, 0.4855], ["O", 0.732, 0.3815, 0.5156], ["O", 0.3838, 0.4385, 0.1915], ["Ca", 0.2073, 0.8129, 0.6869], ["O", 0.6397, 0.9495, 0.8075], ["Ca", 0.7367, 0.0313, 0.2124], ["Ca", 0.2486, 0.77, 0.2398], ["Ca", 0.8591, 0.5792, 0.968], ["Ca", 0.1936, 0.2332, 0.4276], ["O", 0.1255, 0.1457, 0.0857], ["O", 0.2197, 0.3577, 0.9699], ["O", 0.0308, 0.6838, 0.0006], ["Be", 0.3925, 0.6909, 0.0288], ["Ca", 0.0273, 0.0488, 0.7341], ["O", 0.3312, 0.0967, 0.4646], ["Be", 0.8671, 0.1501, 0.0011], ["O", 0.1768, 0.6559, 0.8194], ["Be", 0.9925, 0.1396, 0.4764], ["O", 0.3029, 0.7441, 0.506], ["O", 0.1231, 0.8667, 0.1086], ["O", 0.3459, 0.5272, 0.7526], ["Be", 0.6403, 0.2944, 0.5359], ["Ca", 0.7858, 0.3453, 0.2105], ["O", 0.8218, 0.942, 0.36], ["Be", 0.0491, 0.7244, 0.3508], ["O", 0.096, 0.893, 0.8413], ["O", 0.62, 0.2839, 0.152], ["Ca", 0.5091, 0.2445, 0.2979], ["O", 0.3429, 0.1676, 0.2486], ["Ca", 0.0369, 0.0045, 0.9888], ["Ca", 0.9812, 0.9084, 0.5032], ["Ca", 0.6985, 0.5246, 0.6493], ["Ca", 0.1434, 0.5284, 0.9689], ["Ca", 0.5944, 0.2227, 0.794], ["Ca", 0.3156, 0.2233, 0.8791], ["O", 0.4219, 0.206, 0.7098], ["Ca", 0.4767, 0.7887, 0.5755], ["O", 0.7475, 0.6008, 0.4772], ["Ca", 0.2586, 0.0266, 0.1265], ["Be", 0.4767, 0.1056, 0.006], ["O", 0.1367, 0.3515, 0.288], ["O", 0.8083, 0.3878, 0.7666], ["O", 0.7346, 0.4235, 0.9758], ["Ca", 0.851, 0.6375, 0.2817], ["O", 0.3745, 0.0388, 0.971], ["O", 0.1085, 0.6767, 0.5957], ["O", 0.0189, 0.2624, 0.496], ["O", 0.4144, 0.7936, 0.108], ["Ca", 0.7261, 0.7711, 0.771]]}, "structure_after_r2scan": {"lattice_angstrom": [[11.828, 0.054, 0.22], [0.054, 11.562, -0.198], [0.22, -0.198, 12.129]], "sites_fractional": [["O", 0.7913, 0.8075, 0.6019], ["Ca", 0.138, 0.5391, 0.6739], ["O", 0.9688, 0.4564, 0.6185], ["O", 0.8825, 0.4271, 0.3192], ["Be", 0.7878, 0.4509, 0.407], ["O", 0.174, 0.0092, 0.6307], ["Ca", 0.4154, 0.3962, 0.6334], ["O", 0.8138, 0.7659, 0.9185], ["Be", 0.2065, 0.7057, 0.4694], ["O", 0.9437, 0.7206, 0.4079], ["O", 0.2936, 0.6183, 0.1058], ["O", 0.3164, 0.9605, 0.2831], ["Ca", 0.9965, 0.887, 0.2991], ["O", 0.8634, 0.3402, 0.003], ["Be", 0.6648, 0.1726, 0.0513], ["O", 0.4555, 0.261, 0.9465], ["Be", 0.3158, 0.6253, 0.8299], ["Be", 0.0633, 0.7422, 0.1157], ["Be", 0.772, 0.7672, 0.0413], ["Be", 0.9076, 0.4783, 0.7393], ["Ca", 0.9982, 0.7365, 0.8427], ["Ca", 0.7855, 0.1078, 0.4315], ["Ca", 0.8694, 0.2784, 0.6179], ["Ca", 0.5614, 0.3891, 0.0461], ["Ca", 0.2927, 0.0663, 0.7782], ["Be", 0.575, 0.9505, 0.3924], ["Ca", 0.4935, 0.9724, 0.1837], ["O", 0.7754, 0.661, 0.1185], ["Be", 0.3368, 0.0913, 0.3162], ["O", 0.3562, 0.885, 0.7712], ["O", 0.797, 0.1114, 0.0669], ["Ca", 0.4804, 0.8914, 0.9067], ["O", 0.5678, 0.9374, 0.5195], ["O", 0.6033, 0.4102, 0.7181], ["Ca", 0.7242, 0.7812, 0.4302], ["O", 0.6676, 0.1802, 0.595], ["Ca", 0.5938, 0.7208, 0.1661], ["Be", 0.7213, 0.4506, 0.7761], ["O", 0.0583, 0.6896, 0.2297], ["O", 0.6945, 0.8683, 0.0847], ["Ca", 0.2411, 0.301, 0.1456], ["O", 0.8758, 0.1432, 0.2819], ["Ca", 0.7112, 0.9862, 0.6376], ["Ca", 0.5247, 0.5555, 0.8432], ["O", 0.705, 0.2259, 0.9255], ["O", 0.4956, 0.5787, 0.0688], ["O", 0.5896, 0.0744, 0.3428], ["O", 0.9042, 0.063, 0.5953], ["O", 0.0532, 0.0148, 0.4231], ["O", 0.3947, 0.6938, 0.9083], ["O", 0.7872, 0.5589, 0.7196], ["Be", 0.3893, 0.5323, 0.1378], ["Ca", 0.8976, 0.6306, 0.568], ["O", 0.5573, 0.6625, 0.6904], ["Ca", 0.2356, 0.9537, 0.4598], ["O", 0.5814, 0.8462, 0.3102], ["O", 0.9958, 0.517, 0.8312], ["Ca", 0.2842, 0.4503, 0.3805], ["O", 0.1461, 0.5912, 0.4293], ["Ca", 0.734, 0.9781, 0.9387], ["Ca", 0.2363, 0.8299, 0.9374], ["Ca", 0.4863, 0.1306, 0.5286], ["Ca", 0.0388, 0.4135, 0.4391], ["O", 0.9265, 0.1336, 0.8929], ["Ca", 0.0585, 0.175, 0.3087], ["Ca", 0.0236, 0.3162, 0.8888], ["Be", 0.7702, 0.348, 0.9091], ["O", 0.5678, 0.0756, 0.0293], ["O", 0.1525, 0.2171, 0.7737], ["O", 0.2475, 0.4086, 0.5601], ["O", 0.1542, 0.7957, 0.3914], ["O", 0.5282, 0.3263, 0.4845], ["O", 0.7517, 0.3593, 0.4925], ["O", 0.398, 0.4274, 0.2102], ["Ca", 0.1936, 0.8258, 0.693], ["O", 0.6339, 0.9284, 0.7942], ["Ca", 0.7445, 0.0077, 0.217], ["Ca", 0.2606, 0.777, 0.2253], ["Ca", 0.8562, 0.558, 0.9714], ["Ca", 0.2063, 0.2201, 0.583], ["O", 0.1124, 0.139, 0.1297], ["O", 0.1755, 0.3692, 0.9881], ["O", 0.02, 0.6777, 0.0174], ["Be", 0.402, 0.6819, 0.0388], ["Ca", 0.0307, 0.0643, 0.7512], ["O", 0.3238, 0.1314, 0.4371], ["Be", 0.8341, 0.1943, 0.9688], ["O", 0.196, 0.6742, 0.8232], ["Be", 0.0049, 0.0981, 0.5137], ["O", 0.297, 0.7471, 0.546], ["O", 0.1254, 0.8652, 0.113], ["O", 0.3442, 0.4985, 0.7945], ["Be", 0.6443, 0.2949, 0.5316], ["Ca", 0.8316, 0.2901, 0.1847], ["O", 0.8187, 0.9267, 0.3658], ["Be", 0.0709, 0.688, 0.3625], ["O", 0.0927, 0.9216, 0.8627], ["O", 0.643, 0.2659, 0.1523], ["Ca", 0.5113, 0.2629, 0.2893], ["O", 0.3726, 0.1563, 0.2112], ["Ca", 0.0103, 0.0291, 0.0209], ["Ca", 0.9638, 0.8708, 0.5402], ["Ca", 0.6476, 0.5299, 0.5815], ["Ca", 0.1582, 0.553, 0.9793], ["Ca", 0.5792, 0.2304, 0.7835], ["Ca", 0.2992, 0.3166, 0.8572], ["O", 0.4026, 0.21, 0.6944], ["Ca", 0.4594, 0.8075, 0.6269], ["O", 0.7451, 0.5791, 0.4259], ["Ca", 0.2555, 0.0263, 0.1189], ["Be", 0.4567, 0.1345, 0.9869], ["O", 0.1578, 0.3417, 0.309], ["O", 0.8305, 0.3611, 0.784], ["O", 0.6886, 0.4642, 0.9108], ["Ca", 0.8812, 0.6089, 0.2622], ["O", 0.3587, 0.0466, 0.9599], ["O", 0.0339, 0.7308, 0.6523], ["O", 0.0261, 0.2274, 0.5055], ["O", 0.4213, 0.8115, 0.0924], ["Ca", 0.7157, 0.7448, 0.7579]]}, "run_times": ["r²SCAN and HSE06 on the channel's crystal in our DFT code (4 atoms): 11 s on 16 vCPUs (Intel Xeon).", "melt, quench and vibrations of the glass with PET-MAD, 6 runs (120 atoms): 2,843 to 2,996 s each on 4 vCPUs (AMD EPYC).", "r²SCAN relaxation of the glass in our DFT code, 6 runs (120 atoms): 212 to 1,113 s each on 16 vCPUs (AMD EPYC, Intel Xeon).", "levels of the glass in our DFT code, once with HSE06 and twice with dielectric-dependent PBE0, 6 runs (120 atoms): 263 to 553 s each on 16 vCPUs (AMD EPYC, Intel Xeon).", "melt and quench of the insulator on the channel with PET-MAD, 10 runs (303 atoms): 1,235 to 3,299 s each on 16 vCPUs (AMD EPYC).", "r²SCAN relaxation of the stack in our DFT code, 10 runs (393 atoms): 587 to 1,064 s each on 16 vCPUs (AMD EPYC, Intel Xeon)."]}